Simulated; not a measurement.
{"what": "Modifying a surface, as before an etch: added Cl, on bare Pd(100)", "coverage": "24 Cl atoms in the cell, which is 19.8 per nm², or 3/2 for each (1×1) cell of the unreconstructed face", "series": "The coverage changes, through 1, 4, 8, 12, 16 and 24 in the cell.", "method": "Plane-wave PAW DFT in our DFT code, with a smooth cutoff centred on 570 eV, a Γ-centred 3×3 mesh, a dipole correction, and Gaussian smearing of 0.2 eV, extrapolated to zero. Slabs and gases were relaxed in r²SCAN+rVV10. RPBE and rev-vdW-DF2 are single points on the r²SCAN+rVV10 structures and lattice, and of those only rev-vdW-DF2 has dispersion. The cell keeps the untreated lattice, so a modified layer can be strained. Energies have no zero-point, thermal or spin–orbit terms, and none is a barrier. Each slab's energy had a search for lower electronic states, spin-polarised ones included. Each gas is the lowest of a few shapes, in each functional's own lowest spin, which needn't be the measured ground state.", "starting_surface": "Pd₈₀, over 121.1 Å². The slab was cut from the bulk crystal, with 5 atomic layers. The lowest 2 are held at the bulk's places.", "search": "Basin hopping with short anneals, on the learned potentials PET-MAD-XS and PET-MAD-S (1.6), which have no spin, tried 23,441 structures, with the added atoms on the surface, in its bonds and beneath it. From the lowest, 200 more were tried on another learned potential. The lowest structures with other added elements were also tried here, first on a learned potential. The surface's own atoms could move, but none was added or lost. A structure didn't count if a molecule had come off, if two like added atoms had bonded, if one lay among the held atoms, or if it stood over 6 Å above the starting top. DFT calculated 20 of them and relaxed 10, with PET-MAD-S choosing the optimiser's steps. The lowest in this cell needn't be the real surface's form, nor one that it can reach.", "known_errors": "This kind's check against measurements passed for structures, and missed for energies and levels. In r²SCAN+rVV10, 25 bond lengths of adatoms on metals, Si and Ge were off by a mean 1.3% (0.03 Å), and the commonest site was right in all 30 layers, though for I on Ni(100) the lowest structure was a rebuilt one, and not the measured overlayer. It overbound H, O, Cl and I on metals by a mean 12% of the bond to the free atom (0.41 eV in 14 cases, against a mark of 8%), and by 28% in the four with a halogen. On those 14, rev-vdW-DF2 erred by 12% and RPBE by 5%. They take the lowest calculated coverage, which can be below the measured one. In r²SCAN+rVV10, eight changes of a work function, ionisation energy or electron affinity were off by a mean 38% (0.51 eV, against a mark of 25%), and 11 of 12 measured signs were right. The largest error was 87% (2.6 eV), for O on diamond, where the search found a rebuilt layer that the real surface needn't have. Against nine measured enthalpies of reactions among main-group gases, the bare electronic energies were off by a mean 2% (0.16 eV) in r²SCAN+rVV10, 8% in RPBE, 5% in rev-vdW-DF2 and 2% in HSE06. Against four of tungsten's fluorides, which also lack spin–orbit coupling, r²SCAN+rVV10 overbound by a mean 7% (0.9 eV). Removal energies haven't been checked against measurements, and aren't etch rates. They can jump by several eV between coverages, with how well the hole heals. Of about 1,600 whose remaining atoms another calculation also reached, a fifth were over 10% lower with the rest in its lowest known form. RPBE's removal energies can be far below the others'. In one test each on Si, TiN and HfO₂, relaxing the slabs in RPBE at its own volume raised them by 1, 5 and 19% (up to 0.65 eV), which closed under a fifth of that difference. A second search, twice as hard and from another seed, ended over 0.05 eV a cell above or below the first in 3 of 78 plain overlayers, and in 33 of 76 rebuilt layers. Those 33 differed by a median 3% of the mean reaction energy (0.04 eV), and four by over 10%. On the same structures and one k-point, VASP differed from our DFT code by a mean 0.7% in both 173 reaction energies (0.01 eV) and 100 removal energies (0.03 eV). Lower structures can still have been missed. A rebuilt layer's shift of levels depends on the structure that its search ended in, which all the methods share. In 76 such layers a second search moved it by a mean 22% (0.24 eV) in r²SCAN+rVV10, and by up to 2 eV, with a change of sign. It moved 78 plain overlayers' shifts by a mean 4%, and seven of those by 0.05 to 0.5 eV.", "doubts": ["Some of these results are doubtful; see the notes after them."], "lowest_structure_in_r²SCAN+rVV10": "Back bonds broken in the cell: 55. Added atoms that lie beneath a neighbour: 10. Atoms other than H, N, O, S and halogens that lie over 1.2 Å from the starting places that they best match: 9 Pd (up to 5.9 Å; 8 lifted by over 1.5 Å, and at most 4.4). With so many moved, another matching of the atoms could give far fewer broken and new bonds. New bonds among the surface's own atoms: 3 Pd–Pd.", "reaction_energies_eV (negative is downhill)": [{"reaction": "1/2 Cl₂(g) → Cl(surface)", "mean_from_the_starting_surface": {"r²SCAN+rVV10": -1.3, "RPBE": -0.72, "rev-vdW-DF2": -1.1}, "methods_on_its_sign": "they agree", "mean_from_16_to_24_in_the_cell": {"r²SCAN+rVV10": -0.95, "RPBE": -0.58, "rev-vdW-DF2": -0.81}}, {"reaction": "Cl(g) → Cl(surface)", "mean_from_the_starting_surface": {"r²SCAN+rVV10": -2.61, "RPBE": -2.01, "rev-vdW-DF2": -2.51}, "methods_on_its_sign": "they agree"}, {"reaction": "HCl(g) → Cl(surface) + 1/2 H₂(g)", "mean_from_the_starting_surface": {"r²SCAN+rVV10": -0.34, "RPBE": 0.18, "rev-vdW-DF2": -0.24}, "methods_on_its_sign": "they disagree, though the two with dispersion agree"}], "taking_off_an_atom": {"about": "The energy to take one atom of the surface into the gas, alone or with ligands from within 5 Å. PET-MAD-S ranked up to 12 unlike atoms that have enough within that reach, mostly with only their own and the nearest others, and DFT relaxed what the easiest of those left behind. That had no further search, so each value is an upper bound on its reaction's energy in this cell. A lone atom was taken from a modified site. Bonds and moves are net changes, since a like atom can drop into the hole. Only these products were tried.", "from_this_surface": [{"leaves_as": "Pd(g)", "its_unpaired_electrons_in_r²SCAN+rVV10": 0, "energy_eV": {"r²SCAN+rVV10": 4.79, "RPBE": 3.11, "rev-vdW-DF2": 4.37}, "methods_on_the_sign": "they agree", "bonds_cut": {"Pd–Pd": 2, "Pd–Cl": 3}, "net_bonds_gained_by_the_rest": {"Pd–Cl": 1}, "atoms_tried": 9, "largest_move_of_the_rest_Å": 1.4, "doubts": ["Some of these results are doubtful; see the notes after them."], "notes_on_the_results": {"doubts": ["It's magnetic in r²SCAN+rVV10 (27.7 μB over all atoms) but hardly or not at all in RPBE, so that may be r²SCAN's known excess of magnetism.", "In r²SCAN+rVV10 the program warned of: unconfirmed state.", "In RPBE the program warned of: unconfirmed state.", "In rev-vdW-DF2 the program warned of: unconfirmed state."]}}, {"leaves_as": "PdCl₂(g)", "its_unpaired_electrons_in_r²SCAN+rVV10": 2, "energy_eV": {"r²SCAN+rVV10": 3.77, "RPBE": 1.58, "rev-vdW-DF2": 3.35}, "methods_on_the_sign": "they agree", "bonds_cut": {"Pd–Pd": 1, "Pd–Cl": 4}, "net_bonds_gained_by_the_rest": {"Pd–Cl": 1}, "its_ligands": "It had 2 of its 2 ligands already.", "atoms_tried": 9, "largest_move_of_the_rest_Å": 1.79, "doubts": ["Some of these results are doubtful; see the notes after them."], "notes_on_the_results": {"doubts": ["It's magnetic in r²SCAN+rVV10 (26.5 μB over all atoms) but hardly or not at all in RPBE, so that may be r²SCAN's known excess of magnetism.", "In r²SCAN+rVV10 the program warned of: unconfirmed state.", "In RPBE the program warned of: unconfirmed state.", "In rev-vdW-DF2 the program warned of: unconfirmed state."]}}], "from_the_starting_surface": [{"leaves_as": "Pd(g)", "its_unpaired_electrons_in_r²SCAN+rVV10": 0, "energy_eV": {"r²SCAN+rVV10": 5.07, "RPBE": 3.61, "rev-vdW-DF2": 4.66}, "methods_on_the_sign": "they agree", "bonds_cut": {"Pd–Pd": 8}, "atoms_tried": 1, "largest_move_of_the_rest_Å": 0.07, "doubts": ["Some of these results are doubtful; see the notes after them."], "notes_on_the_results": {"doubts": ["It's magnetic in r²SCAN+rVV10 (28.3 μB over all atoms) but hardly or not at all in RPBE, so that may be r²SCAN's known excess of magnetism.", "In r²SCAN+rVV10 the program warned of: unconfirmed state.", "In RPBE the program warned of: unconfirmed state.", "In rev-vdW-DF2 the program warned of: unconfirmed state."]}}]}, "the_modified_layer": {"about": "All in r²SCAN+rVV10, as means over each group. For the surface's own atoms, two numbers are the values before and after the modification. Bonds are judged by distance. A back bond joins two of the starting surface's atoms, other than H and terminal groups, and counts as broken once it's 25% longer or another atom has gone into it. ICOHP (more negative for a stronger covalent bond, and not a bond energy) and the bond order ICOBI come from our DFT code's own, still provisional projection, and compare only between bonds of the same elements. Bader's charges are left out where their basins are in doubt. Löwdin's depend on the projection, and show only trends.", "added_atoms": [{"atoms": "9 Cl, bonded to 2 Pd", "height_over_those_Å": 1.42, "Bader_charge_e": -0.35, "Löwdin_charge_e": -0.25, "Cl–Pd": {"length_Å": 2.331, "range_Å": [2.29, 2.41], "ICOHP_eV": -2.39, "ICOBI": 0.4}}, {"atoms": "6 Cl, bonded to 2 Pd, with at least one of those over 0.6 Å above it", "height_over_those_Å": -0.47, "Bader_charge_e": -0.38, "Löwdin_charge_e": -0.27, "Cl–Pd": {"length_Å": 2.341, "range_Å": [2.29, 2.45], "ICOHP_eV": -2.29, "ICOBI": 0.37}}, {"atoms": "4 Cl, bonded to 3 Pd", "height_over_those_Å": 1.09, "Bader_charge_e": -0.39, "Löwdin_charge_e": -0.24, "Cl–Pd": {"length_Å": 2.459, "range_Å": [2.28, 2.74], "ICOHP_eV": -1.59, "ICOBI": 0.23}}, {"atoms": "4 Cl, bonded to 3 Pd, with at least one of those over 0.6 Å above it", "height_over_those_Å": 0.11, "Bader_charge_e": -0.38, "Löwdin_charge_e": -0.23, "Cl–Pd": {"length_Å": 2.397, "range_Å": [2.31, 2.53], "ICOHP_eV": -1.88, "ICOBI": 0.28}}, {"atoms": "1 Cl, bonded to 4 Pd", "height_over_those_Å": 1.39, "Bader_charge_e": -0.42, "Löwdin_charge_e": -0.3, "Cl–Pd": {"length_Å": 2.616, "range_Å": [2.44, 2.88], "ICOHP_eV": -1.07, "ICOBI": 0.16}}], "lowest_and_highest_added_atom_over_the_starting_top_Å": [-0.16, 5.64], "mean_distance_to_the_nearest_like_added_atom_Å": {"Cl": 3.21}, "the_surface's_atoms": [{"atoms": "12 Pd, bonded to 1 Cl of the added atoms", "rise_Å": 0.02, "Bader_charge_e": [0.01, 0.14], "change_of_Löwdin_charge_e": 0.09, "size_of_the_Hirshfeld_moment_μB": [0.36, 0.33], "back_bonds_an_atom": {"before": 11.0, "kept": 8.7, "broken": 2.3}, "kept_back_bonds": {"to": "Pd", "length_Å": [2.747, 2.762], "ICOHP_eV": [-0.87, -0.86], "ICOBI": [0.148, 0.152]}}, {"atoms": "4 Pd, bonded to 2 Cl of the added atoms", "rise_Å": 0.04, "Bader_charge_e": [-0.02, 0.21], "change_of_Löwdin_charge_e": 0.19, "size_of_the_Hirshfeld_moment_μB": [0.31, 0.32], "back_bonds_an_atom": {"before": 9.0, "kept": 7.0, "broken": 2.0}, "kept_back_bonds": {"to": "Pd", "length_Å": [2.745, 2.759], "ICOHP_eV": [-0.9, -0.88], "ICOBI": [0.163, 0.162]}}, {"atoms": "2 Pd, bonded to 3 Cl of the added atoms", "rise_Å": 0.34, "Bader_charge_e": [-0.03, 0.38], "change_of_Löwdin_charge_e": 0.32, "size_of_the_Hirshfeld_moment_μB": [0.28, 0.22], "back_bonds_an_atom": {"before": 8.0, "kept": 4.0, "broken": 4.0}, "kept_back_bonds": {"to": "Pd", "length_Å": [2.741, 2.79], "ICOHP_eV": [-0.88, -0.86], "ICOBI": [0.167, 0.179]}}, {"atoms": "8 lifted Pd, bonded to 4 Cl of the added atoms", "rise_Å": 3.96, "Bader_charge_e": [-0.03, 0.68], "change_of_Löwdin_charge_e": 0.51, "size_of_the_Hirshfeld_moment_μB": [0.28, 0.01], "back_bonds_an_atom": {"before": 8.0, "kept": 0.5, "broken": 7.5, "new": {"Pd": 0.8}}, "kept_back_bonds": {"to": "Pd", "length_Å": [2.75, 3.369], "ICOHP_eV": [-1.06, -0.09], "ICOBI": [0.193, 0.03]}}], "broken_back_bonds_in_the_cell": 55, "the_cell's_net_and_summed_absolute_moments_μB": {"before": [28.15, 28.3], "after": [26.23, 26.2]}}, "levels_eV": {"work_function_before_and_after": {"r²SCAN+rVV10": [5.14, 6.09], "RPBE": [4.9, 5.83], "rev-vdW-DF2": [5.39, 6.11]}, "its_change": {"r²SCAN+rVV10": 0.96, "RPBE": 0.92, "rev-vdW-DF2": 0.72}}, "other_structures": {"others_that_r²SCAN+rVV10_relaxed_to_within_0.01_to_0.2_eV_a_cell": 0}, "structure": {"about": "Relaxed in r²SCAN+rVV10, in Cartesian Å, and without its 32 deepest atoms.", "cell": [[11.004, 0.0, 0.0], [0.0, 11.004, 0.0], [0.0, 0.0, 27.0]], "added": ["Cl 1.88 3.74 15.40", "Cl 8.63 8.93 15.33", "Cl 2.29 0.39 15.23", "Cl 2.48 8.04 15.12", "Cl 6.67 0.67 15.09", "Cl 8.11 3.73 15.08", "Cl 4.61 5.50 14.91", "Cl 10.44 6.24 14.48", "Cl 6.66 7.45 13.21", "Cl 4.66 9.76 13.16", "Cl 9.41 10.38 12.64", "Cl 1.13 3.84 12.35", "Cl 6.92 4.29 12.23", "Cl 0.92 8.16 12.22", "Cl 1.60 0.52 12.11", "Cl 5.39 1.51 11.97", "Cl 3.90 5.56 11.64", "Cl 9.53 5.90 11.27", "Cl 9.34 2.09 11.00", "Cl 3.10 9.60 9.78", "Cl 6.63 10.11 9.77", "Cl 9.79 8.70 9.73", "Cl 6.41 6.78 9.65", "Cl 1.39 6.36 9.59"], "others": ["Pd 6.75 9.57 14.12", "Pd 4.51 7.65 14.08", "Pd 1.65 2.09 13.81", "Pd 1.79 9.72 13.68", "Pd 10.07 8.37 13.61", "Pd 6.78 2.44 13.60", "Pd 2.92 4.73 13.56", "Pd 8.83 5.07 13.29", "Pd 9.74 10.92 10.27", "Pd 6.88 1.58 9.93", "Pd 1.36 3.90 9.90", "Pd 4.05 1.38 9.83", "Pd 6.80 4.16 9.81", "Pd 4.09 4.04 9.80", "Pd 1.33 1.29 9.78", "Pd 9.59 4.08 9.68", "Pd 8.27 0.04 7.90", "Pd 2.79 8.19 7.85", "Pd 5.50 8.29 7.85", "Pd 2.72 10.99 7.85", "Pd 10.98 2.68 7.84", "Pd 10.98 10.99 7.84", "Pd 5.47 0.03 7.83", "Pd 2.77 5.46 7.83", "Pd 5.47 2.77 7.83", "Pd 10.96 5.48 7.83", "Pd 8.21 2.74 7.83", "Pd 8.26 8.25 7.82", "Pd 2.72 2.72 7.82", "Pd 5.47 5.51 7.81", "Pd 8.24 5.52 7.81", "Pd 0.08 8.27 7.80", "Pd 9.63 4.12 5.91", "Pd 4.12 4.14 5.91", "Pd 4.13 9.61 5.90", "Pd 9.61 1.37 5.89", "Pd 4.13 1.36 5.89", "Pd 1.38 6.88 5.89", "Pd 1.37 1.35 5.89", "Pd 9.62 9.64 5.88", "Pd 6.88 9.65 5.88", "Pd 6.88 1.39 5.88", "Pd 6.89 6.90 5.88", "Pd 1.37 4.10 5.87", "Pd 4.13 6.89 5.87", "Pd 1.38 9.63 5.86", "Pd 9.63 6.87 5.86", "Pd 6.87 4.13 5.86"]}, "notes_on_the_results": {"doubts": ["It's magnetic in r²SCAN+rVV10 (26.2 μB over all atoms) but hardly or not at all in RPBE, so that may be r²SCAN's known excess of magnetism.", "In r²SCAN+rVV10 the program warned of: unconfirmed state.", "In RPBE the program warned of: unconfirmed state.", "In rev-vdW-DF2 the program warned of: unconfirmed state.", "Of the starting surface: It's magnetic in r²SCAN+rVV10 (28.3 μB over all atoms) but hardly or not at all in RPBE, so that may be r²SCAN's known excess of magnetism.", "Of the starting surface: In r²SCAN+rVV10 the program warned of: unconfirmed state.", "Of the starting surface: In RPBE the program warned of: unconfirmed state.", "Of the starting surface: In rev-vdW-DF2 the program warned of: unconfirmed state."]}, "run_times": ["r²SCAN+rVV10 relaxation of the starting surface in our DFT code, with other functionals' single points (80 atoms): 10,379 s on 16 vCPUs (Intel Xeon).", "r²SCAN+rVV10 relaxations of a gas in our DFT code, with other functionals' single points, 6 runs (1 to 3 atoms): 29 to 2,171 s each on 8 vCPUs (AMD EPYC).", "relaxations with the treatment undone, on the learned potential PET-MAD-S (1.6): 25 s on 32 vCPUs (Intel Xeon 6975P-C).", "r²SCAN+rVV10 relaxations of the surfaces that products leave behind, in our DFT code, with other functionals' single points, 2 runs (79 to 101 atoms): 2,116 to 11,979 s each on 32 vCPUs (AMD EPYC, Intel Xeon 6975P-C).", "basin hopping on the learned potentials PET-MAD-XS and PET-MAD-S (1.6), 2 runs (104 atoms): 1,900 to 2,207 s each on 16 vCPUs (Intel Xeon).", "random changes to structures, with no calculation: 8 s on 4 vCPUs (AMD EPYC).", "relaxations with a learned potential, and not DFT, 2 runs (104 atoms): 2 to 30 s each on one shared H100.", "r²SCAN+rVV10 relaxations of a coverage's candidates in our DFT code, with other functionals' single points (104 atoms): 9,975 s on 32 vCPUs (AMD EPYC)."]}